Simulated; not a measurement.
{"formula": "Sc2Ru3Al", "space_group": "P6_3/mmc", "property": "relaxed structure and formation energy", "method": {"name": "r²SCAN", "program": "dft", "known_error": "On alloys and other crystals with few anions or none in our tests, it missed measured formation enthalpies by 0.05 eV per atom and volumes by 1.5% on average. Its competing phases and elements may have used any of our builds. Put on one zero, their energies agreed within 0.13 meV per atom in nine of ten, but about one magnetic run in fifty ended in another state."}, "notes": ["A learned potential took the relaxation's first steps, and DFT finished it. No distortion of lower symmetry was looked for, except any that an order of spins or orbitals brings, so the crystal may be unstable against one.", "The hull is built from a list of measured and predicted phases of these elements, in the same method. Most of those were relaxed by a learned potential and then loosely by DFT, which in a few left the potential's cell as it was.", "In our tests the cohesive energies of 22 transition metals missed by 0.4 eV per atom on average, and a compound carries its elements' errors in proportion.", "The states at the Fermi level are averaged over about 0.1 eV.", "The formation energy is relative to hcp Sc (ferromagnetic in r²SCAN, unlike the real metal; the moments lower that metal by about 40 meV per Sc atom), hcp Ru and fcc Al.", "Our list of phases has no other structure of this formula, so none was compared.", "The calculation leaves out spin–orbit coupling, which is strong on Ru, and can change or remove the moments, and with them the order and any gap.", "r²SCAN can give a metal moments that are too large, or that the real one lacks, and can choose the wrong order."], "structure": {"cell": {"a": 5.275, "c": 8.156}, "sites": [["Sc", "4f", "1/3", "2/3", 0.0658], ["Ru", "6h", 0.8281, 0.6562, 0.25], ["Al", "2a", 0, 0, 0]], "relaxed_in": "r²SCAN", "before_relaxation": {"source": "a guess, made by putting other elements into a known structure and scaling its cell", "space_group": "P6_3/mmc", "cell": {"a": 5.274, "c": 8.285}, "sites": [["Sc", "4f", "1/3", "2/3", 0.0664], ["Ru", "6h", 0.8288, 0.6576, 0.25], ["Al", "2a", 0, 0, 0]]}}, "values": {"formation_energy_eV_per_atom": -0.533, "energy_above_hull_meV_per_atom": 77, "cohesive_energy_eV_per_atom": 5.62, "band_gap_eV": 0.0, "states_at_fermi_level_per_eV_per_atom": 0.65, "unenhanced_sommerfeld_coefficient_mJ_per_K2_per_mol_of_atoms": 1.54, "density_g_per_cm3": 7.1, "volume_Å3_per_atom": 16.38, "magnetic_order": "ferromagnetic", "kind_of_order_is_decided_in_this_method": true, "net_moment_μB_per_formula_unit": 1.98, "dimensions_of_bonding": 3, "is_polar": false, "nearest_neighbours_Å": {"Ru–Ru": 2.56, "Ru–Al": 2.57, "Sc–Ru": 2.97}, "neighbours": {"Sc": "9 Ru (3 at 2.97 and 6 at 3.04 Å), 4 Sc (1 at 3.00 and 3 at 3.23 Å) and 3 Al at 3.09 Å", "Ru": "4 Ru (2 at 2.56 and 2 at 2.72 Å), 2 Al at 2.57 Å and 6 Sc (2 at 2.97 and 4 at 3.04 Å) [icosahedron]", "Al": "6 Ru at 2.57 Å and 6 Sc at 3.09 Å [icosahedron]"}, "lowest_mixture_of_other_formulas": [{"formula": "ScRu", "space_group": "Pm-3m", "share_of_atoms": 0.667, "formation_energy_eV_per_atom": -0.559, "structure_is_from": "the Materials Project"}, {"formula": "RuAl", "space_group": "Pm-3m", "share_of_atoms": 0.333, "formation_energy_eV_per_atom": -0.712, "structure_is_from": "the Materials Project"}], "energy_above_that_mixture_meV_per_atom": 77}, "run_times": {"relaxation_and_ground_state": ["The learned potential PET-MAD, first guess at the structure, which DFT may not use (12 atoms): 13 s on 4 vCPUs (AMD EPYC).", "r²SCAN single point, 6 runs (12 atoms): from 14 s (75 k-points, spin-polarised) to 36 s (240 k-points, spin-polarised, light settings) on 4 vCPUs (Intel Xeon), summing to 2.5 min.", "r²SCAN single point, 10 runs (spin-polarised): from 14 s (24 atoms, 120 k-points, light settings) to 41 s (24 atoms, 300 k-points) on 16 vCPUs (Intel Xeon), summing to 4.1 min.", "r²SCAN relaxation, 2 runs (spin-polarised): 15 s (12 atoms, 245 k-points, 6 steps) and 34 s (24 atoms, 147 k-points, 4 steps) on 16 vCPUs (Intel Xeon).", "r²SCAN single point with band energies (12 atoms, 600 k-points, bands at 125 k-points, spin-polarised): 52 s on 16 vCPUs (Intel Xeon).", "Together these used 1.7 vCPU-hours."]}}